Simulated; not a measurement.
{"formula": "Mg3Nb6O11", "space_group": "P-3m1", "property": "lattice thermal conductivity", "of": {"temperature_K": 300}, "method": {"name": "the phonons' Boltzmann equation with three-phonon, four-phonon and isotope scattering, and wave-like tunnelling between branches, on forces from r²SCAN", "program": "The DFT code, phono3py 4.13 and FourPhonon 1.3, with our own scripts for the force constants", "known_error": "In our test of r²SCAN near 300 K on 44 crystals that are bonded in three dimensions, it lay typically 13% above single crystals' measured values and 50% above polycrystals', and one in ten was off by a factor of 2."}, "notes": ["The crystal is taken as perfectly ordered, and any mixing of its elements on one kind of site, as in a solid solution, would usually lower the conductivity, and greatly if their masses differ widely.", "The conductivity is a mean over directions, for the perfect lattice as it is at 0 K, whether or not that survives to this temperature.", "The force constants were fitted to the forces in 70 randomly displaced supercells, with Born charges found by perturbation theory with r²SCAN.", "The strongest bonds set the cubic forces' share, which says little of a loosely held atom.", "The carriers' medians are weighted by the heat that each mode carries, and that of the free path needn't be the product of the other two. These medians follow whichever modes still carry the heat, so more scattering can raise them.", "Branches are counted from the lowest at each wavevector.", "The phonons' mesh has 343 wavevectors, and a listed mode's share of the heat is that of all its equivalent wavevectors together. The modes nearest Γ also stand for the longer waves that the mesh misses, so their shares, and those of the lowest frequencies, depend on the mesh.", "Tunnelling between branches is in the conductivity, and is left out of the shares of the heat and of the medians. Tunnelling isn't calculated again for any figure in grains, with one isotope or without four-phonon scattering.", "The grains' walls are taken to scatter every phonon.", "Wavevectors q are in the reciprocal axes of the conventional cell."], "structure": {"cell": {"a": 6.049, "c": 7.467}, "sites": [["Mg", "1a", 0, 0, 0], ["Mg", "2d", "1/3", "2/3", 0.0765], ["Nb", "6i", 0.1544, 0.8456, 0.653], ["O", "2d", "1/3", "2/3", 0.8123], ["O", "3f", 0.5, 0, 0.5], ["O", "6i", 0.1559, 0.8441, 0.1733]], "relaxed_in": "r²SCAN", "starting_structure": "a measured one from the Crystallography Open Database"}, "values": {"conductivity_W_per_m_K": 18, "conductivity_by_axis_W_per_m_K": {"a": 19, "b": 19, "c": 16}, "isotopically_pure_conductivity_W_per_m_K": 18, "conductivity_in_100_nm_grains_W_per_m_K": 8.4, "lattice_thermal_diffusivity_mm2_per_s": 6.8, "isochoric_heat_capacity_MJ_per_m3_K": 2.67, "heat_carriers": {"median_free_path_nm": 110, "median_speed_km_per_s": 4.0, "median_lifetime_ps": 25, "percent_of_heat_capacity_that_carries_half_the_heat": 0.58}, "frequency_below_which_heat_is_carried_cm-1": {"50%": 78, "90%": 191}, "percent_of_heat_by_frequency_cm-1": {"0 to 50": 29, "50 to 100": 38, "100 to 150": 21, "150 to 200": 3, "200 to 250": 4, "250 to 300": 2, "over 300": 4}, "percent_of_heat_by_branch": {"1": 24, "2": 32, "3": 30, "4": 1, "5": 1, "6": 2, "7 to 60": 10}, "modes_that_carry_the_most_heat": [{"branch": 3, "at": "q = (1/7, 0, 0)", "equivalent_wavevectors": 6, "frequency_cm-1": 70, "speed_km_per_s": 7.5, "lifetime_ps": 40, "percent_of_heat": 7.7}, {"branch": 2, "at": "q = (1/7, 0, 0)", "equivalent_wavevectors": 6, "frequency_cm-1": 38, "speed_km_per_s": 4.1, "lifetime_ps": 83, "percent_of_heat": 4.7}, {"branch": 2, "at": "q = (0, 1/7, 1/7)", "equivalent_wavevectors": 6, "frequency_cm-1": 48, "speed_km_per_s": 4.2, "lifetime_ps": 93, "percent_of_heat": 4.5}, {"branch": 1, "at": "q = (0, 1/7, 1/7)", "equivalent_wavevectors": 6, "frequency_cm-1": 46, "speed_km_per_s": 4.0, "lifetime_ps": 95, "percent_of_heat": 4.1}, {"branch": 3, "at": "q = (0, 0, 1/7)", "equivalent_wavevectors": 2, "frequency_cm-1": 49, "speed_km_per_s": 7.5, "lifetime_ps": 94, "percent_of_heat": 4.1}, {"branch": 3, "at": "q = (1/7, 0, 1/7)", "equivalent_wavevectors": 6, "frequency_cm-1": 81, "speed_km_per_s": 6.8, "lifetime_ps": 29, "percent_of_heat": 3.7}, {"branch": 1, "at": "q = (1/7, 0, 0)", "equivalent_wavevectors": 6, "frequency_cm-1": 35, "speed_km_per_s": 4.0, "lifetime_ps": 54, "percent_of_heat": 2.9}, {"branch": 2, "at": "q = (1/7, 0, 1/7)", "equivalent_wavevectors": 6, "frequency_cm-1": 47, "speed_km_per_s": 4.2, "lifetime_ps": 59, "percent_of_heat": 2.9}], "heat_capacity_weighted_anharmonic_linewidth_percent_of_frequency": 0.74, "cubic_forces_at_classical_thermal_displacements_percent_of_harmonic": 13, "four_phonon_percent_of_heat_carrying_phonons_scattering": 2, "tunnelling_percent_of_conductivity": 2}, "ground_state": {"method": "r²SCAN", "program": "dft", "energy_above_hull_meV_per_atom": 0, "magnetic_order": "none"}, "notes_on_the_results": {"notes": ["The conductivity would be 2% higher without four-phonon scattering, and unchanged in the relaxation-time approximation.", "Our own correction for the longest sound waves, which phono3py's mesh samples poorly, gives 17% of the conductivity.", "A separate calculation of its harmonic spectrum, by frozen waves, found no imaginary mode at its own wavevectors.", "The remaining notes are on the crystal's structure and ground state.", "At its size, the gap in r²SCAN is typically 20 to 40% too narrow, by our tests, and can be under half the real one."]}, "run_times": {"this_property": ["Drawing of randomly displaced supercells: 2 s on 4 vCPUs (Intel Xeon).", "r²SCAN single point, 74 runs: from 10 s (60 atoms, 2×2×2 k-mesh) to 62 s (100 atoms, 18 k-points) on 16 vCPUs, summing to 26 min.", "r²SCAN DFPT permittivity and Born charges with their ground state (20 atoms, 5×5×5 k-mesh, 5×5×5 k-mesh for the density and further k-points of its own for the field's response): 12 s on 16 vCPUs (AMD EPYC).", "phono3py and FourPhonon, phonon Boltzmann transport with three-phonon scattering and randomly sampled four-phonon processes, after a fit of force constants to given forces (20 atoms, 343 three-phonon q-points): 3.1 min on 16 vCPUs (Intel Xeon).", "Together these used 7.9 vCPU-hours."]}}